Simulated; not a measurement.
{"formula": "FrCuF4", "space_group": "P4/mbm", "property": "band gap", "method": {"name": "HSE06, without phonons or spin–orbit coupling, but for the values that name the coupling", "program": "dft", "known_error": "In our one test on a compound with trivalent Cu, Ag or Au, the mixed-valent AgO, HSE06's gap was a few tenths of an eV narrower than the measured one, though it often overstates other metals' gaps between d levels."}, "notes": ["If this gap lies between the filled and the empty d levels of Cu, HSE06 may overstate it, since in pyrite it sets such levels over 1 eV farther apart than GW does (Zhang and Jiang, 2021, Front. Chem. 9, 747972).", "HSE06's band edges were sought on its k-mesh, at points where the ground state's bands lie at or near their edges, and where its own levels pointed to a narrower gap. So a place that symmetry doesn't fix is usually taken from those bands, and is only rough.", "The change that spin–orbit coupling makes to the gap is from HSE06 made self-consistent with it.", "Coordinates of k are in the reciprocal axes of the conventional cell.", "The remaining notes are on the crystal's structure and ground state.", "Nearly all the compounds of Fr from which the hull is built are copies of like elements' compounds, so a missing competing phase is likelier than usual."], "structure": {"cell": {"a": 5.857, "c": 6.073}, "sites": [["Fr", "2a", 0, 0, 0], ["Cu", "2c", 0, 0.5, 0.5], ["F", "4f", 0, 0.5, 0.2103], ["F", "4h", 0.2141, 0.7141, 0.5]], "relaxed_in": "r²SCAN", "starting_structure": "a guess, made by putting other elements into another crystal's structure, with its cell estimated from like compounds, by learned potentials and a fit to DFT's volumes"}, "values": {"band_gap_eV": 3.68, "gap_type": "indirect", "valence_top_at": "near k = (0.3, 0, 0.5)", "conduction_bottom_at": "near k = (0.26, 0.18, 0)", "least_direct_gap_eV": 3.81, "least_direct_gap_at": "near k = (0.33, 0, 0)", "band_gap_with_spin_orbit_eV": 3.52, "least_direct_gap_with_spin_orbit_eV": 3.67}, "ground_state": {"method": "r²SCAN", "program": "dft", "energy_above_hull_meV_per_atom": 0, "band_gap_eV": 1.53, "band_gap_with_spin_orbit_eV": 1.52, "magnetic_order": "none"}, "notes_on_the_results": {"notes": ["In hindsight, the test on AgO probably shows no error of HSE06's.", "The remaining notes are on the crystal's structure and ground state.", "The crystal's relaxation began in space group P2_1/c with 12 atoms in the primitive cell, and ended within 0.03 Å of the higher symmetry of space group P4/mbm."]}, "run_times": {"this_property": ["HSE06 single point with band energies, 2 runs (12 atoms): 19 s (3×3×3 k-mesh, bands at 3 k-points) and 47 s (54 k-points, bands at 14 k-points) on 16 vCPUs (Intel Xeon).", "HSE06+SOC single point with band energies (12 atoms, 3×3×3 k-mesh, bands at 3 k-points): 8.0 min on 32 vCPUs (Intel Xeon).", "Together these used 4.6 vCPU-hours."]}}